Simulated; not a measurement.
{"formula": "Sr3Ni2O6", "space_group": "I4/mmm", "property": "plasma frequency and Fermi velocity", "method": {"name": "r²SCAN+U (U = 2.4 eV on Ni)", "program": "The DFT code and BoltzTraP2 26.3.1", "known_error": "In our tests on 28 metals, its plasma frequencies missed the measured ones by 13% in the median and were mostly too high, most of all in the magnets Fe and FeSn, at 1.7 and 2.6 times the measured."}, "notes": ["BoltzTraP2 interpolated the bands from 1235 irreducible k-points. The sums over the Fermi surface are at 300 K, without spin–orbit coupling. The plasma frequency is Drude's, unscreened. All electrons are taken to have one mean free path λ, which isn't calculated. Correlations that make electrons heavier are left out.", "These figures depend on the U, and this method can leave a real Mott insulator metallic.", "These are the figures of the magnetic order that is given, and can change much with that order.", "The remaining notes are on the crystal's structure and ground state.", "r²SCAN+U can choose the wrong magnetic order, or give one to a crystal that really has none."], "caution": "Some of these results are doubtful; see the notes after them.", "values": {"plasma_frequency_eV": 1.65, "rms_fermi_velocity_1e5_m_per_s": 2.18, "resistivity_times_mean_free_path_1e-16_ohm_m2": 44.2, "lowest_plasma_frequency_eV": 0.01, "highest_plasma_frequency_eV": 2.03, "resistivity_times_mean_free_path_along_best_axis_1e-16_ohm_m2": 29.5, "resistivity_times_mean_free_path_along_worst_axis_1e-16_ohm_m2": null}, "structure": {"cell": {"a": 3.808, "c": 20.081}, "sites": [["Sr", "2a", 0, 0, 0], ["Sr", "4e", 0, 0, 0.1808], ["Ni", "4e", 0, 0, 0.3989], ["O", "4e", 0, 0, 0.3037], ["O", "8g", 0, 0.5, 0.0853]], "relaxed_in": "r²SCAN+U (U = 2.4 eV on Ni)", "starting_structure": "a calculated one from the Alexandria database"}, "ground_state": {"method": "r²SCAN+U", "program": "dft", "energy_above_hull_meV_per_atom": 55, "magnetic_order": "antiferromagnetic", "kind_of_order_is_decided_in_this_method": false}, "notes_on_the_results": {"notes": ["The plasma frequency is 2.03 eV in the ab plane and 0.01 along c, with a root mean square of 1.65. On their own k-mesh, these sums have 0.29 states per eV and atom at the Fermi level.", "The resistivity times λ is 29.5 × 10⁻¹⁶ Ω m² in the ab plane and over 100000 along c, with a harmonic mean of 44.2. A product of over 999 isn't given as a value, since it is only rough, and the k-mesh's noise can make it far too low.", "A plasma frequency under 0.2 eV may be mostly the k-mesh's noise.", "The remaining notes are on the crystal's structure and ground state.", "The crystal lies 55 meV per atom above another structure of this formula, one built by analogy with a form of Sr₃Co₂O₆, in space group R-3c.", "The magnetic order is undecided, since the lowest states are too close to rank with confidence.", "The Ni ions lie on a symmetry axis and, by a rough count from the net moment, may have their d level partly filled, and no run started from a Jahn–Teller distortion that alternates from ion to ion. So r²SCAN+U could have missed a gap that needs such a distortion, or an order of the orbitals or charges.", "The crystal comes out as a metal with its U, which suits insulators: a U favours moments, and an order of charges or orbitals that would open a gap can be missed."]}, "run_times": {"this_property": ["r²SCAN+U single point with band energies, 12 runs (22 atoms, 392 k-points, spin-polarised): from 33 s (bands at 44 k-points) to 2.0 min (bands at 320 k-points) on 16 vCPUs (AMD EPYC), summing to 15 min.", "BoltzTraP2, band interpolation and Boltzmann transport, 5 runs (22 atoms, 18 bands): from 5 s (200 irreducible k-points) to 16 s (1,235 irreducible k-points) on 4 vCPUs (AMD EPYC), summing to 40 s.", "Together these used 4.0 vCPU-hours."]}}